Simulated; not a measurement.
{"formula": "Sb2AsP", "space_group": "R3m", "property": "band gap", "method": {"name": "HSE06, without phonons or spin–orbit coupling, but for the values that name the coupling", "program": "dft", "known_error": "In our tests HSE06 closed several narrow gaps, of up to 0.3 eV, and an optical one of 0.75 eV. A zero can also be false where the real crystal has a lower symmetry."}, "structure": {"cell": {"a": 3.987, "c": 21.731}, "sites": [["Sb", "3a", 0, 0, 0], ["Sb", "3a", 0, 0, 0.2174], ["As", "3a", 0, 0, 0.4861], ["P", "3a", 0, 0, 0.7258]], "relaxed_in": "r²SCAN+rVV10", "starting_structure": "a calculated one from the Alexandria database"}, "values": {"band_gap_eV": 0.0, "band_gap_with_spin_orbit_eV": 0.0}, "ground_state": {"method": "r²SCAN+rVV10", "program": "dft", "energy_above_hull_meV_per_atom": 73, "band_gap_eV": 0.0, "band_gap_with_spin_orbit_eV": 0.0, "magnetic_order": "none"}, "notes_on_the_results": {"notes": ["The valence and conduction bands overlap, by at least 0.40 eV.", "When HSE06 is made self-consistent with spin–orbit coupling, any gap is still under 0.05 eV."]}, "run_times": {"this_property": ["HSE06 single point with band energies (4 atoms, 196 k-points, bands at 8 k-points): 69 s on 16 vCPUs (Intel Xeon).", "HSE06+SOC single point with band energies (4 atoms, 196 k-points, bands at 3 k-points): 4.9 min on 16 vCPUs (Intel Xeon).", "Together these used 97 vCPU-minutes."]}}